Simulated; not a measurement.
{"formula": "V2WFe", "space_group": "P4/mmm", "property": "Bader charges", "method": {"name": "r²SCAN, with Bader's analysis of the density", "program": "our DFT code", "known_error": "In our tests on over 100 crystals, our DFT code's and VASP's mean charges of an element differed by 0.01 e in the median, and by about 0.3 e at most, in perchlorates, where our DFT code's match a calculation with all the electrons."}, "notes": ["A Bader charge is not an oxidation state: in a salt it's usually smaller, and in an alloy it also counts how the atoms share the space.", "Our own script averages the atoms' charges, and gives any maximum of the density on a bond between two like atoms of a non-metal or metalloid to those atoms.", "Electrons between the atoms, as in an electride, count as an atom's unless the density has a maximum there.", "The values leave out spin–orbit coupling.", "The remaining notes are on the crystal's structure and ground state.", "r²SCAN puts the magnetic metals Cr, Fe and Co too low in energy beside many of their compounds, so one that has been made can seem unstable, most of all where that element is among its competing phases.", "r²SCAN can give a metal moments that are too large, or that the real one lacks, and can choose the wrong order."], "structure": {"cell": {"a": 3.028, "c": 5.923}, "sites": [["V", "2g", 0, 0, 0.2564], ["W", "1c", 0.5, 0.5, 0], ["Fe", "1d", 0.5, 0.5, 0.5]], "relaxed_in": "r²SCAN", "starting_structure": "a calculated one from the Alexandria database"}, "values": {"mean_charges_e": {"V": 0.77, "W": -0.82, "Fe": -0.71}, "mean_basin_volumes_Å3": {"V": 10.5, "W": 18.6, "Fe": 14.8}}, "ground_state": {"method": "r²SCAN", "program": "our DFT code", "energy_above_hull_meV_per_atom": 54, "magnetic_order": "ferrimagnetic"}, "run_times": {"this_property": ["Our DFT code, r²SCAN single point with Bader charges (4 atoms, 3,872 k-points, spin-polarised): 75 s on 4 vCPUs (AMD EPYC)."]}}